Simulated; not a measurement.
{"formula": "Ba3In2P4", "space_group": "C2/c", "property": "point defect", "of": {"defect": "Mg on In's site"}, "method": {"name": "HSE06 supercell at one k-point, with the atoms held where r²SCAN+rVV10 left them after a search in PBEsol, and corrected for its size", "program": "VASP 6.6.1, with our DFT code for the band gap and the permittivities, and pydefect 0.10.1 for the correction"}, "notes": ["Charges from +3 to −1 were calculated, in a supercell of 54 atoms whose images lie 10.9 Å apart. There, at one mean-value k-point, away from Γ, VASP relaxed 15 defect structures with PBEsol, and then, with r²SCAN+rVV10, the best at each charge that the defect held. A relaxation stops, often at its first step in the second functional, once it is predicted to gain under 4 meV more in the first or 8 meV in the second, and that gain is counted. One that runs out of steps may have up to 50 meV left. The size correction (after Kumagai and Oba) uses a static permittivity of 16 to 21 by axis.", "This Mg has no valence electron left to give once the defect's charge is −1, so at +1 the further holes are on the host's atoms. Only the nearest neighbours are listed, so longer bonds may be left out.", "The remaining notes are on the crystal's structure and ground state.", "The gap in r²SCAN+rVV10 is typically 20 to 30% too narrow, by our tests."], "caution": "The crystal's structure or ground state is in some doubt; see the notes after the results.", "values": {"host_band_gap_eV": 1.82, "stable_charges": [1, -1], "transition_levels": [{"charges": "+1/-1", "above_valence_band_eV": 0.22, "below_conduction_band_eV": 1.6}]}, "structure": {"cell": {"a": 14.012, "b": 10.871, "c": 7.07, "beta": 90.14}, "sites": [["Ba", "4e", 0, 0.0989, 0.25], ["Ba", "8f", 0.1225, 0.3705, 0.5438], ["In", "8f", 0.2037, 0.1224, 0.9158], ["P", "8f", 0.1162, 0.3253, 0.027], ["P", "8f", 0.1581, 0.0854, 0.568]], "relaxed_in": "r²SCAN+rVV10", "starting_structure": "a calculated one from the Materials Project"}, "ground_state": {"method": "r²SCAN+rVV10", "program": "our DFT code", "energy_above_hull_meV_per_atom": 0, "magnetic_order": "none"}, "notes_on_the_results": {"notes": ["VASP then ran HSE06 on three of the defect's structures and on the perfect cell, with the atoms held. Those are the states that were stable in r²SCAN or might become so, and the hybrid hasn't tested any other charge. The valence-band top is the perfect cell's highest level, moved by r²SCAN's step from its k-point to the true top, and the gap of 1.8 eV is HSE06's by our DFT code.", "As the Fermi level rises through the gap, the defect's charge goes from +1 to −1. (+1/−1) lies 0.22 eV above the valence-band top and 1.60 eV below the conduction-band bottom. It takes more than one electron at once (negative U), and there the charge 0 lies 0.20 eV higher by a hydrogen-like estimate.", "Counting from the valence-band top, the study from r²SCAN+rVV10's energies, in the same gap, has (+1/−1) at 0.15 eV.", "At a charge of −1, it has 4 P at 2.55 to 2.65 Å, where In had 4 P at 2.57 to 2.64 Å. At a charge of +1, it has 4 P at 2.49 to 2.56 Å and 1 In at 2.93 Å, where In had 4 P at 2.57 to 2.64 Å, and lies 0.5 Å off the site, and 2 P atoms have moved 0.9 Å off their sites, and two P have formed a bond of 2.28 Å.", "The remaining notes are on the crystal's structure and ground state.", "Learned potentials relaxed some other structures of this formula and put them higher, and DFT didn't calculate them, so one may still be lower."], "on_the_method": {"known_error": "Only two deep acceptors' levels were checked, which were 0.06 and 0.13 eV deeper than measured."}}, "run_times": {"this_property": ["Our DFT code, r²SCAN single point (18 atoms, 24 k-points): 9 s on 4 vCPUs (AMD EPYC).", "Our DFT code, r²SCAN single point (18 atoms, 90 k-points): 9 s on 16 vCPUs (AMD EPYC).", "Our DFT code, r²SCAN single point with band energies, 3 runs (18 atoms, 24 k-points): from 9 s (bands at 15 k-points) to 17 s (bands at 58 k-points) on 16 vCPUs (AMD EPYC), summing to 36 s.", "Our DFT code, HSE06 single point with band energies (18 atoms, 30 k-points, bands at 3 k-points): 4.6 min on 32 vCPUs (AMD EPYC).", "Our DFT code, r²SCAN single point with band energies (18 atoms, 36 k-points, bands at 4 k-points): 23 s on 4 vCPUs (AMD EPYC).", "Our DFT code, r²SCAN DFPT Γ-point phonons, permittivity and Born charges with their ground state (18 atoms, 30 k-points, further k-points of its own for the field's response): 2.4 min on 16 vCPUs (AMD EPYC).", "pydefect, finite-size charge corrections, 19 runs: 2 to 3 s each on 4 vCPUs, summing to 44 s.", "Its runs, timed or not, include those on the perfect crystal, and the semilocal search for the defect's structures."]}}